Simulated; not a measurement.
{"material": "Pm-3n W(100) on I4/mcm Fe₂B(001)", "family": "joints between two conductors", "design": {"substrate": "Fe2B", "film": "W Pm-3n", "fit": 1}, "method": "One abrupt interface between two stoichiometric slabs in vacuum, at 0 K, with the film strained to the substrate. Indices are on the axes of each space group's standard setting. Each crystal was relaxed beforehand in r²SCAN+rVV10 in VASP. The learned potential PET-MAD ranked its faces and endings, and with D3 chose the arrangement, and but for magnetic metals and some other magnets set the film's thinning and inner displacements and each slab's far face, which DFT holds as they are. r²SCAN+rVV10 in our DFT code (PAW, 480 eV, dipole correction) relaxed up to 6 Å on each side of the interface, and the same atoms of each slab alone, for up to three pairs of endings. The values are those of the pair with the highest work of separation less the cost of its two cuts, which is the potential's less what the bare slabs gain in DFT.", "check_against_measurements": {"summary": "The works were compared with published values for 30 pairs. The 6 pairs of solid elements, whose values rest on estimated surface energies, were 0.27 J/m² off (root mean square), but the 24 of a metal on a carbide, nitride or boride, mostly measured as liquid drops and then raised by 28% (the median by which the solid metals' calculated surface energies exceed their liquids' measured surface tensions), were 1.3 J/m² too high on average, and their differences hardly beat predicting none (1.15 against 1.26 J/m²). The work functions of 41 faces, nearly all of elements, were 0.31 eV off, and 0.11 eV too low on average. Works between other compounds, and the distance, are unchecked. About a fifth of the library was added after this comparison: most of its magnets, ordered alloys and semimetals, every crystal of over 24 atoms, and those with Pr, Nd or a noble gas.", "properties": {"work of separation": {"bar": "missed, with an error in a change of 1.18 J/m², against a bar of 0.45 and 1.44 for predicting no change", "least_change_taken_as_resolved": "1.45 J/m²"}, "contact potential": {"bar": "missed, with an error in a change of 0.41 eV, against a bar of 0.30 and 0.82 for predicting no change", "least_change_taken_as_resolved": "0.45 eV"}}}, "warnings": ["Nothing tests how far the two crystals would react in time, or whether this interface could be grown. Other faces, endings or oxygen contents can give very different values."], "substrate": {"formula": "Fe2B", "space_group": "I4/mcm", "lattice_lengths_A": [5.081, 5.081, 4.226], "face": "(001)", "cells_in_the_ending": 1, "outer_planes_before_relaxing": "B₂, Fe₄ at 1.1 Å, B₂ at 2.1 Å", "on_the_relaxed_bare_face": "each element's outermost atom lies at a depth of 0.0 Å for B and 0.7 Å for Fe", "bare_work_function_eV": 5.46}, "film": {"formula": "W", "space_group": "Pm-3n", "lattice_lengths_A": [5.037, 5.037, 5.037], "face": "(100)", "cells_in_the_ending": 1, "outer_planes_before_relaxing": "W₃, W at 1.3 Å, W₃ at 2.5 Å", "note": "The lattice lengths are the unstrained crystal's, and the bare levels the strained film's.", "bare_work_function_eV": 5.07}, "fit": "1 cell of W(100) on 1 of Fe₂B(001), with [001] along [010], in 25.8 Å² and 56 atoms; the film is strained by +0.9% and +0.9% in the plane and −0.4% along its normal", "values": {"work_of_separation_J_per_m2": 6.17, "shortest_distance_across_A": 2.18, "contact_potential_eV": -0.4}, "standard_errors": {"work_of_separation_J_per_m2": 0.17, "contact_potential_eV": 0.09, "shortest_distance_across_A": 0.04}, "definitions": {"work_of_separation_J_per_m2": "The energy to part the interface into two relaxed slabs, with the film still strained.", "shortest_distance_across_A": "The shortest distance between an atom of the substrate and one of the film.", "contact_potential_eV": "The film's work function less the substrate's, on the bare faces that join.", "standard_errors": "Rough allowances for tied endings, a field in a slab, charge in r²SCAN's bands or a semimetal's gap on the k-mesh. They aren't statistical, and leave out the method's own error."}, "search": ["the learned potential PET-MAD, with D3's dispersion, relaxed 48 placings of 6 pairs of endings, and has a work of separation of 7.37 J/m² for this one", "Fe₂B ends, before relaxing and in one cell of its face, in B₂, Fe₄ at 1.1 Å, B₂ at 2.1 Å", "W ends, before relaxing and in one cell of its face, in W₃, W at 1.3 Å, W₃ at 2.5 Å", "the potential has no spin, and was given Cr in place of Fe", "in the search, ferromagnetic Fe₂B kept its bulk's structure throughout"], "other_endings": ["in the same DFT with Fe₂B ending in B, Fe₄ at 1.1 Å, B₂ at 2.1 Å (the cut goes through a plane of B₂, and leaves it partly filled, with B), which ranks 0.73 J/m² behind: contact potential −0.21 eV and work of separation 5.82 J/m², with a bare work function of 5.28 eV for Fe₂B and W–B nearest across (its joined cell's furthest atom, of Fe, moved 0.22 Å)", "in the same DFT with Fe₂B ending in Fe₄, B₂ at 1.1 Å, Fe₄ at 2.1 Å, which ranks 1.58 J/m² behind: contact potential +0.31 eV and work of separation 5.38 J/m², with a bare work function of 4.76 eV for Fe₂B and W–Fe nearest across (its joined cell's furthest atom, of W, moved 0.25 Å)", "another pair of endings ties with the first, in this ranking or in the potential's alone, so its values could have come first"], "bonding": "shortest distance across 2.18 Å (W–B, the film's atom first); contacts within 1.17 times their covalent radii and 0.7 Å of both atoms' shortest: W–B 27.1 per nm² at 2.18–2.54 Å, W–Fe 23.2 per nm² at 2.56–2.92 Å", "structure": {"cell_A": [[5.081, 0.0, 0.0], [0.0, 5.081, 0.0], [0.0, 0.0, 38.4]], "symbols": "Fe Fe Fe Fe B B Fe Fe Fe Fe B B Fe Fe Fe Fe B B Fe Fe Fe Fe B B Fe Fe Fe Fe B B Fe Fe Fe Fe B B W W W W W W W W W W W W W W W W W W W W", "substrate_atoms": 36, "positions_from_the_learned_potential_A": [[1.69, 0.85, 7.21], [3.39, 4.23, 7.21], [4.23, 1.69, 7.21], [0.85, 3.39, 7.21], [0.0, 0.0, 8.27], [2.54, 2.54, 8.27], [4.23, 3.39, 9.32], [0.85, 1.69, 9.32], [1.69, 4.23, 9.32], [3.39, 0.85, 9.32], [2.54, 2.54, 10.38], [0.0, 0.0, 10.38], [1.69, 0.85, 11.44], [3.39, 4.23, 11.44], [4.23, 1.69, 11.44], [0.85, 3.39, 11.44], [0.0, 5.08, 12.49], [2.54, 2.54, 12.49], [4.23, 3.39, 13.55], [0.85, 1.69, 13.55], [1.69, 4.23, 13.55], [3.39, 0.85, 13.55], [2.54, 2.54, 14.6], [0.0, 5.08, 14.6], [1.69, 0.85, 15.66], [3.39, 4.23, 15.66], [4.23, 1.69, 15.66], [0.85, 3.39, 15.66], [0.0, 5.08, 16.72], [2.54, 2.54, 16.72], [4.23, 3.39, 17.77], [0.85, 1.69, 17.77], [1.69, 4.23, 17.77], [3.39, 0.85, 17.77], [2.54, 2.54, 18.83], [0.0, 5.08, 18.83], [3.03, 3.54, 31.19], [0.49, 3.55, 30.22], [1.75, 1.01, 29.99], [4.31, 1.01, 29.99], [3.02, 3.55, 28.82], [3.02, 1.01, 27.56], [0.48, 2.29, 27.58], [0.48, 4.81, 27.58], [3.02, 3.55, 26.3], [0.48, 3.55, 25.06], [1.75, 1.01, 25.06], [4.29, 1.01, 25.06], [3.02, 3.54, 23.75], [3.0, 1.01, 22.61], [0.5, 2.29, 22.61], [0.46, 4.82, 22.58], [3.06, 3.58, 21.13], [0.66, 3.44, 20.05], [1.69, 0.89, 20.17], [4.19, 1.24, 20.22]], "relaxed_positions_A": [[1.69, 0.85, 7.21], [3.39, 4.23, 7.21], [4.23, 1.69, 7.21], [0.85, 3.39, 7.21], [0.0, 0.0, 8.27], [2.54, 2.54, 8.27], [4.23, 3.39, 9.32], [0.85, 1.69, 9.32], [1.69, 4.23, 9.32], [3.39, 0.85, 9.32], [2.54, 2.54, 10.38], [0.0, 0.0, 10.38], [1.69, 0.85, 11.44], [3.39, 4.23, 11.44], [4.23, 1.69, 11.44], [0.85, 3.39, 11.44], [0.0, 5.08, 12.49], [2.54, 2.54, 12.49], [4.23, 3.39, 13.55], [0.85, 1.69, 13.55], [1.69, 4.23, 13.55], [3.39, 0.85, 13.55], [2.54, 2.54, 14.63], [0.0, 5.08, 14.57], [1.69, 0.84, 15.66], [3.41, 4.25, 15.67], [4.25, 1.69, 15.66], [0.82, 3.4, 15.67], [0.01, 5.09, 16.75], [2.54, 2.55, 16.61], [4.13, 3.41, 17.88], [0.87, 1.77, 17.79], [1.76, 4.2, 17.77], [3.37, 0.91, 17.76], [2.54, 2.58, 19.0], [0.11, 5.08, 18.55], [3.02, 3.53, 31.19], [0.48, 3.54, 30.22], [1.74, 0.99, 29.99], [4.3, 1.0, 29.99], [3.02, 3.53, 28.82], [3.02, 0.99, 27.56], [0.47, 2.27, 27.58], [0.48, 4.79, 27.57], [3.02, 3.53, 26.3], [0.47, 3.53, 25.06], [1.75, 0.99, 25.06], [4.28, 0.99, 25.06], [3.01, 3.53, 23.75], [2.99, 0.99, 22.59], [0.48, 2.26, 22.58], [0.46, 4.79, 22.56], [3.04, 3.52, 21.16], [0.58, 3.44, 20.03], [1.69, 0.86, 20.15], [4.21, 1.07, 20.18]], "largest_force_eV_per_A": 0.078}, "run_times": ["structure search with the learned potential PET-MAD and D3 (56 atoms): 154 s on 16 vCPUs (AMD EPYC).", "r²SCAN+rVV10 relaxation of a slab in our DFT code, 7 runs (20 to 56 atoms): 88 to 664 s each on 16 vCPUs (AMD EPYC, Intel Xeon).", "r²SCAN+rVV10 single point of a slab in our DFT code, 7 runs (20 to 56 atoms): 29 to 421 s each on 16 vCPUs (AMD EPYC, Intel Xeon)."]}